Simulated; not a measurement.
{"formula": "ZrCuSi", "space_group": "Pnma", "property": "Raman spectrum", "method": {"name": "harmonic modes at Γ, from force constants by perturbation theory in r²SCAN", "program": "The DFT code, with our own scripts for the modes and their symmetries", "known_error": "In our tests on 8 metals, half of 23 measured Raman lines were met within 2.1%, but three were 13 to 15% off."}, "notes": ["Only a few kinds of bond are examined in naming a mode's motion, so it may also stretch others.", "The lines' areas aren't calculated.", "The k-points can move a metal's low modes far: in our tests a denser mesh raised one by half in one metal, and made a large imaginary one real in another."], "caution": "Some of these results are doubtful; see the notes after them.", "structure": {"cell": {"a": 6.508, "b": 3.928, "c": 7.242}, "sites": [["Zr", "4c", 0.0079, 0.25, 0.196], ["Cu", "4c", 0.1728, 0.25, 0.5775], ["Si", "4c", 0.2807, 0.25, 0.9014]], "relaxed_in": "r²SCAN", "starting_structure": "a calculated one from the Materials Project"}, "values": {"lines_allowed_by_symmetry": 18, "strongest_line_cm-1": null, "strongest_line_percent_of_area": null, "strongest_line_efficiency_1e-9_per_cm_per_sr": null, "total_efficiency_1e-9_per_cm_per_sr": null, "lines": [{"frequency_cm-1": 95, "symmetry": "Ag", "kinetic_energy_and_motion": "Cu 67%, Zr 25%"}, {"frequency_cm-1": 128, "symmetry": "B2g", "kinetic_energy_and_motion": "Cu 93%"}, {"frequency_cm-1": 148, "symmetry": "B1g", "kinetic_energy_and_motion": "Cu 77%, Zr 19%"}, {"frequency_cm-1": 148, "symmetry": "B3g", "kinetic_energy_and_motion": "Cu 85%"}, {"frequency_cm-1": 150, "symmetry": "Ag", "kinetic_energy_and_motion": "Zr 71%, Si 16%"}, {"frequency_cm-1": 156, "symmetry": "B1g", "kinetic_energy_and_motion": "Zr 75%"}, {"frequency_cm-1": 167, "symmetry": "Ag", "kinetic_energy_and_motion": "Cu 78%"}, {"frequency_cm-1": 168, "symmetry": "B2g", "kinetic_energy_and_motion": "Cu 55%, Zr 42%"}, {"frequency_cm-1": 182, "symmetry": "B2g", "kinetic_energy_and_motion": "Zr 94%"}, {"frequency_cm-1": 183, "symmetry": "Ag", "kinetic_energy_and_motion": "Zr 76%, Cu 24%"}, {"frequency_cm-1": 186, "symmetry": "B3g", "kinetic_energy_and_motion": "Zr 98%"}, {"frequency_cm-1": 218, "symmetry": "B2g", "kinetic_energy_and_motion": "Zr 50%, Cu 44%"}, {"frequency_cm-1": 309, "symmetry": "Ag", "kinetic_energy_and_motion": "Si 82%; stretches Cu–Si"}, {"frequency_cm-1": 311, "symmetry": "B2g", "kinetic_energy_and_motion": "Si 97%; stretches Cu–Si"}, {"frequency_cm-1": 325, "symmetry": "B2g", "kinetic_energy_and_motion": "Si 92%; stretches Cu–Si"}, {"frequency_cm-1": 327, "symmetry": "Ag", "kinetic_energy_and_motion": "Si 81%; stretches Cu–Si"}, {"frequency_cm-1": 369, "symmetry": "B3g", "kinetic_energy_and_motion": "Si 86%; stretches Cu–Si"}, {"frequency_cm-1": 378, "symmetry": "B1g", "kinetic_energy_and_motion": "Si 82%; stretches Cu–Si"}], "optical_modes_by_where_symmetry_allows_them": {"Raman": "6Ag + 3B1g + 6B2g + 3B3g", "infrared": "5B1u + 2B2u + 5B3u", "neither Raman nor infrared": "3Au"}}, "ground_state": {"method": "r²SCAN", "program": "dft", "energy_above_hull_meV_per_atom": 0, "magnetic_order": "none"}, "notes_on_the_results": {"notes": ["In r²SCAN the crystal has no gap, so any laser would be in resonance.", "A separate calculation of its harmonic spectrum, by frozen waves, found no imaginary mode at its own wavevectors."]}, "run_times": {"this_property": ["r²SCAN DFPT Γ-point phonons with their ground state (12 atoms, 450 k-points): 18 min on 16 vCPUs (AMD EPYC)."]}}